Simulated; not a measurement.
{"material": "amorphous As₃₃Sb₂₆Se₄₁", "nominal_atomic_percent": {"As": 33.0, "Sb": 26.0, "Se": 41.0}, "how_its_cells_were_made": "A learned potential (a NEP) cooled 6 melts of about 100 atoms (starting temperature 1200 K) at 0.7 K/ps, under 0.3 GPa, and another, PET-MAD, annealed them. VASP, in r²SCAN+rVV10 without spin, then relaxed each glass's atoms and volume at 0 K. The melts were cooled under a load, which was chosen to bring six trial glasses near their measured densities. So fast a quench leaves more disorder than a real glass has, and the composition may really crystallise or unmix.", "cells": 6, "density": {"method": "The volume that VASP's r²SCAN+rVV10 gave after the learned potential's quench.", "known_error": "It was about 4% under the measured density in 32 chalcogenide glasses and films.", "g_per_cm3": 5.05}, "thermal_conductivity": {"method": "Calculated by the harmonic theory of Allen and Feldman, in r²SCAN+rVV10 without spin, by our plane-wave PAW DFT code. That relaxed each cell's atoms again at its volume, to 0.003 eV/Å, and found its force constants by perturbation theory, at 300 eV and Γ. They were interpolated to 4×4×4 wavevectors, with the long-ranged forces of the Born charges. A mode's diffusivity sums its couplings to the others by the heat flux, and we gave that sum's delta function a Gaussian's standard deviation of 0.35 to 0.38 meV, which is four spacings of the lower half of the modes. The modes have Bose–Einstein statistics, and the structure is frozen at every temperature. Anharmonicity, the long free paths of sound waves, any electrons' heat and a film's interfaces are left out.", "known_error": "It usually reads low, and it failed its check on changes. For about 35 chalcogenide glasses and films at room temperature, it gave a median of about 0.75 of the measured value, and 0.6 to 1.15 for eight in ten. Most bulk selenides read about 0.7, as did Ge₂Sb₂Te₅, the best-measured film, while one laboratory's films and two Te-rich glasses mostly read high. It followed the changes among bulk Ge–Ga–Se glasses, but among like tellurides it did worse than assuming none. Other temperatures are unchecked, and many such glasses soften or crystallise below 600 K.", "numerical_tests": "In tests on about ten chalcogenide cells, another k-point moved the value at 300 K by up to 4%, and the recommended 500 eV by about 1% at most. Leaving out the Born charges' forces lowered it by 2 to 6%. VASP's force constants, with our own sum, gave 7% more in one cell. Twice the atoms moved GeSe₂'s by −1 ± 3%.", "cautions": ["Some of these results are doubtful; see the notes after them."], "at_300_k_w_per_m_k": 0.155, "its_standard_error_over_the_cells": 0.005, "by_cell_at_300_k_w_per_m_k": {"1": 0.163, "2": 0.145, "3": 0.165, "4": 0.165, "5": 0.139, "6": 0.153}, "thermal_diffusivity_at_300_k_mm2_per_s": 0.114, "by_temperature_w_per_m_k": {"100 K": 0.141, "150 K": 0.149, "200 K": 0.152, "250 K": 0.154, "300 K": 0.155, "400 K": 0.156, "500 K": 0.156, "600 K": 0.157}, "notes_on_the_results": {"cautions": ["In cell 6, some interpolated modes away from Γ are imaginary, and are left out."]}}, "minimum_thermal_conductivity": {"method": "Cahill and Pohl's formula, for comparison, with the speeds of sound from Voigt's averages of VASP's r²SCAN+rVV10 elastic constants. For those a learned potential proposed how the ions follow a strain.", "known_error": "It reads high. For about 35 chalcogenides, the value at 300 K was a median 1.3 times the measured one, and 1.1 to 2.1 for eight in ten. Such cells' Young's moduli average about 14% under the measured ones, so the speeds are probably a little low.", "longitudinal_and_transverse_speeds_km_per_s": [2.31, 1.22], "at_300_k_w_per_m_k": 0.27, "at_high_temperature_w_per_m_k": 0.28}, "thermodynamics": {"method": "Our harmonic sums over the same r²SCAN+rVV10 modes of our DFT code, at constant volume.", "known_error": "They weren't checked against measurements. They leave out anharmonicity, expansion, the glass transition and the configurational entropy.", "heat_capacity_j_per_g_k": {"100 K": 0.206, "150 K": 0.241, "200 K": 0.257, "250 K": 0.265, "300 K": 0.27, "400 K": 0.274, "500 K": 0.277, "600 K": 0.278}, "vibrational_entropy_at_300_k_j_per_k_and_mole_of_atoms": 42.9, "zero_point_energy_mev_per_atom": 24.0}, "vibrations": {"method": "Our sums over the same harmonic r²SCAN+rVV10 modes and Allen–Feldman diffusivities of our DFT code, with the cells pooled. A participation ratio is 1 where all atoms share a mode's energy equally.", "known_error": "They weren't checked against measurements. In four cells of various glasses, VASP's wavenumbers agreed within about 5 cm⁻¹ (root mean square). So small a cell describes the lowest band poorly, and overstates a localised mode's participation ratio.", "columns": ["per cent of the modes", "their mean diffusivity in mm²/s", "per cent of the conductivity at 300 K", "their mean participation ratio at Γ", "per cent of the infrared intensity at Γ, by the Born charges of every cell"], "by_wavenumber_per_cm": {"0 to 20": [2.6, 0.474, 11.1, 0.39, 0.5], "20 to 40": [8.7, 0.297, 23.7, 0.48, 2.1], "40 to 60": [11.5, 0.207, 21.7, 0.48, 3.6], "60 to 80": [11.8, 0.145, 15.6, 0.44, 6.0], "80 to 100": [10.5, 0.107, 10.1, 0.39, 7.0], "100 to 120": [7.9, 0.075, 5.3, 0.32, 8.6], "120 to 140": [4.3, 0.036, 1.4, 0.16, 6.1], "140 to 160": [3.0, 0.031, 0.8, 0.1, 9.4], "160 to 180": [5.8, 0.045, 2.3, 0.16, 18.6], "180 to 200": [9.0, 0.046, 3.6, 0.2, 16.3], "200 to 220": [9.8, 0.034, 2.8, 0.2, 11.2], "220 to 240": [7.8, 0.017, 1.1, 0.12, 6.0], "240 to 260": [6.1, 0.011, 0.5, 0.09, 3.5], "260 to 280": [1.2, 0.004, 0.0, 0.04, 1.0]}}, "dielectric_response": {"method": "Perturbation theory in r²SCAN+rVV10 by our DFT code, on one shifted k-point, with the ions' part from the harmonic modes at Γ. One soft mode can dominate that part in a cell, so these are medians over every cell.", "known_error": "These weren't checked against measurements, and defect levels in a quenched cell's gap can inflate them. In 99 chalcogenide cells the electronic constant was a median 6% above that of a method in VASP, and the static one 9%. In every cell, the program warned that the k-points may be too few for this response.", "electronic_dielectric_constant": 12.3, "static_dielectric_constant": 24.4, "mean_born_charges_e": {"As": 0.25, "Sb": 2.86, "Se": -2.02}}, "run_times": ["r²SCAN+rVV10 relaxation, perturbation theory with a field and Allen–Feldman sums in our DFT code, 6 runs (98 to 102 atoms): 1,054 to 1,572 s each on 16 vCPUs (AMD EPYC)."]}